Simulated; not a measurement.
{"formula": "La4BiPTe2", "space_group": "P2/m", "property": "relaxed structure and formation energy", "method": {"name": "r²SCAN+rVV10", "program": "dft"}, "notes": ["A learned potential took the relaxation's first steps, and DFT finished it. No distortion of lower symmetry was looked for, except any that an order of spins or orbitals brings, so the crystal may be unstable against one.", "The values with spin–orbit coupling rest on a further run, with no atom moved. All the others leave it out.", "The hull is built from a list of measured and predicted phases of these elements, in the same method. Most of those were relaxed by a learned potential and then loosely by DFT, which in a few left the potential's cell as it was.", "Without spin–orbit coupling, which lowers free atoms of Tl, Pb, Bi and Po, the cohesive energy is too high.", "The states at the Fermi level are averaged over about 0.1 eV.", "A label such as La1 counts that element's sites, in the structure's order.", "The formation energy is relative to double hcp La, rhombohedral Bi, black P (measured enthalpies usually start from red P or else from white P, which lies higher) and trigonal Te.", "Our list of phases has no other structure of this formula, so none was compared."], "structure": {"cell": {"a": 7.872, "b": 4.49, "c": 7.872, "beta": 109.02}, "sites": [["La", "2m", 0.2249, 0, 0.7255], ["La", "2n", 0.2355, 0.5, 0.2632], ["Bi", "1a", 0, 0, 0], ["P", "1f", 0, 0.5, 0.5], ["Te", "1e", 0.5, 0.5, 0], ["Te", "1g", 0.5, 0, 0.5]], "relaxed_in": "r²SCAN+rVV10", "before_relaxation": {"source": "a calculated one from the Alexandria database", "space_group": "P2/m", "cell": {"a": 7.891, "b": 4.507, "c": 7.902, "beta": 109.08}, "sites": [["La", "2m", 0.2246, 0, 0.7246], ["La", "2n", 0.2359, 0.5, 0.2647], ["Bi", "1a", 0, 0, 0], ["P", "1f", 0, 0.5, 0.5], ["Te", "1e", 0.5, 0.5, 0], ["Te", "1g", 0.5, 0, 0.5]]}}, "values": {"formation_energy_eV_per_atom": -1.724, "energy_above_hull_meV_per_atom": 32, "cohesive_energy_eV_per_atom": 5.23, "band_gap_eV": 0.0, "states_at_fermi_level_per_eV_per_atom": 0.47, "unenhanced_sommerfeld_coefficient_mJ_per_K2_per_mol_of_atoms": 1.11, "density_g_per_cm3": 6.63, "volume_Å3_per_atom": 32.88, "magnetic_order": "none", "formation_energy_with_spin_orbit_eV_per_atom": -1.718, "band_gap_with_spin_orbit_eV": 0.0, "states_at_fermi_level_with_spin_orbit_per_eV_per_atom": 0.48, "dimensions_of_bonding": 3, "is_polar": false, "nearest_neighbours_Å": {"La–P": 3.03, "La–Bi": 3.2, "La–Te": 3.21}, "neighbours": {"La1": "2 P at 3.05 Å, 1 Bi at 3.21 Å and 3 Te (1 at 3.22 and 2 at 3.37 Å)", "La2": "1 P at 3.03 Å, 2 Bi at 3.20 Å and 3 Te (2 at 3.21 and 1 at 3.38 Å) [LaPTe₃, with angles of 87, 89, 93 and 180°]", "Bi": "6 La (4 at 3.20 and 2 at 3.21 Å) [octahedron, angles 84 to 96°]", "P": "6 La (2 at 3.03 and 4 at 3.05 Å)", "Te1": "6 La (4 at 3.37 and 2 at 3.38 Å)", "Te2": "6 La (4 at 3.21 and 2 at 3.22 Å)"}, "lowest_mixture_of_other_formulas": [{"formula": "La2BiTe", "space_group": "I4_1/amd", "share_of_atoms": 0.5, "formation_energy_eV_per_atom": -1.598, "structure_is_from": "Alexandria"}, {"formula": "La2PTe", "space_group": "R-3m", "share_of_atoms": 0.5, "formation_energy_eV_per_atom": -1.913, "structure_is_from": "Alexandria"}], "energy_above_that_mixture_meV_per_atom": 32}, "notes_on_the_results": {"notes": ["Through its 2 P and 3 Te, La1 shares edges with 8 La, and corners with 9 La (La–P/Te–La 90 to 180°). Through its 1 P and 3 Te, La2 shares edges with 5 La, and corners with 10 La (La–P/Te–La 89 to 180°). That count leaves out Bi.", "No lower state came from starting with parallel spins."], "on_the_method": {"known_error": "On compounds with a large volume per atom in our tests, it missed measured formation enthalpies by 0.06 eV per atom and volumes by 1.7% on average. Its competing phases and elements may have used any of our builds. Put on one zero, their energies agreed within 0.13 meV per atom in nine of ten, but about one magnetic run in fifty ended in another state."}}, "run_times": {"relaxation_and_ground_state": ["The learned potential PET-MAD, first guess at the structure, which DFT may not use (8 atoms): 12 s on 4 vCPUs (AMD EPYC).", "r²SCAN+rVV10 single point, 2 runs (8 atoms): 13 s (32 k-points, spin-polarised) and 15 s (120 k-points, light settings) on 4 vCPUs.", "r²SCAN+rVV10 single point, 3 runs (8 atoms): from 9 s (120 k-points, spin-polarised, light settings) to 12 s (336 k-points) on 16 vCPUs (AMD EPYC), summing to 31 s.", "r²SCAN+rVV10 relaxation (8 atoms, 128 k-points, 4 steps): 13 s on 16 vCPUs (AMD EPYC).", "r²SCAN+rVV10 single point with band energies (8 atoms, 168 k-points, bands at 249 k-points): 16 s on 16 vCPUs (AMD EPYC).", "r²SCAN+rVV10 single point with density of states (8 atoms, 80 k-points, 640-point k-mesh for the density of states): 15 s on 16 vCPUs (AMD EPYC).", "r²SCAN+rVV10+SOC single point with density of states (8 atoms, 80 k-points, 640-point k-mesh for the density of states): 53 s on 16 vCPUs (AMD EPYC).", "Together these used 37 vCPU-minutes."]}}